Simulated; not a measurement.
{"formula": "Ag2BeSiTe4", "space_group": "I-4", "property": "phonon spectrum", "method": {"name": "harmonic phonons by finite displacements in r²SCAN+rVV10", "program": "The DFT code for the forces and phonopy 4.13 for the interpolation, with our own scripts for the force constants and sums", "known_error": "In our tests of r²SCAN on insulators without moments, the highest optical frequency at Γ, without any longitudinal shift, was typically 1.3% from the measured one (91 crystals) and the entropy at 298 K 1.2% (62), with nine in ten within about 6 and 4%, but one soft polar mode was 30% too low."}, "notes": ["The force constants are from frozen waves at 4 distinct wavevectors, on a superlattice that is at least 12 Å across.", "The LO–TO splitting is from Born charges and ε∞ found by perturbation theory with r²SCAN.", "The optical frequencies at Γ are without the shift of the longitudinal modes.", "The sums over the modes are given whether or not the crystal survives to each temperature, and leave out anharmonicity and thermal expansion.", "An instability between the calculated wavevectors could be missed, as could a weak one to a uniform strain.", "The Debye temperature is that of a Debye spectrum with the same mean frequency, and can lie far from the usual one, which rests on the sound waves.", "The dispersion's lines are in the reciprocal axes of the conventional cell, and run from Γ up to the wave that doubles the primitive cell. A point with * is interpolated, which is least sure for the lowest branches, and can make a real mode imaginary. At ζ = 0 the longitudinal modes have their shift for that direction.", "Wavevectors q are in the reciprocal axes of the conventional cell.", "The values leave out spin–orbit coupling.", "The remaining notes are on the crystal's structure and ground state.", "r²SCAN+rVV10 puts Cu's and Ag's filled d levels too high, so such a compound's gap is typically 0.6 to 1.1 eV too narrow, and can close.", "With spin–orbit coupling a gap in r²SCAN+rVV10 is usually too narrow, so it needn't be nearer the real one than the gap without."], "values": {"has_imaginary_modes": false, "highest_frequency_cm-1": 455, "optical_frequencies_at_gamma_cm-1": [29, 29, 59, 66, 85, 85, 127, 127, 127, 132, 136, 141, 141, 143, 152, 334, 335, 335, 416, 438, 438], "highest_longitudinal_frequency_at_gamma_cm-1": 448, "frequencies_at_zone_boundary_cm-1": {"q = (0, 0, 1)": [30, 30, 46, 46, 46, 50, 73, 73, 95, 107, 126, 126, 131, 132, 139, 139, 145, 151, 335, 335, 350, 418, 455, 455], "q = (1/2, 0, 1/2)": [31, 36, 43, 48, 58, 64, 75, 84, 95, 104, 113, 116, 124, 135, 143, 148, 149, 154, 334, 339, 346, 407, 444, 449], "q = (1/2, 1/2, 0)": [32, 33, 38, 39, 46, 47, 75, 76, 101, 114, 126, 128, 129, 136, 137, 138, 148, 154, 338, 345, 353, 418, 439, 451]}, "dispersion_cm-1": {"(ζ, 0, 0)": {"ζ = 0": [0, 0, 0, 29, 30, 59, 66, 85, 86, 127, 127, 128, 132, 136, 141, 142, 143, 152, 334, 335, 341, 416, 438, 448], "ζ = 1/4*": [22, 27, 34, 37, 45, 61, 67, 81, 85, 114, 121, 127, 129, 137, 141, 145, 148, 152, 333, 337, 342, 412, 440, 448], "ζ = 1/2*": [35, 38, 39, 47, 61, 65, 71, 84, 89, 105, 115, 119, 123, 134, 143, 146, 149, 155, 335, 338, 345, 408, 444, 449], "ζ = 3/4*": [33, 38, 44, 47, 52, 53, 73, 78, 100, 110, 119, 119, 126, 132, 139, 143, 150, 153, 337, 340, 345, 412, 450, 453], "ζ = 1": [30, 30, 46, 46, 46, 50, 73, 73, 95, 107, 126, 126, 131, 132, 139, 139, 145, 151, 335, 335, 350, 418, 455, 455]}, "(ζ, ζ, 0)": {"ζ = 0": [0, 0, 0, 29, 30, 59, 66, 85, 86, 127, 127, 128, 132, 136, 141, 142, 143, 152, 334, 335, 341, 416, 438, 448], "ζ = 1/8*": [16, 18, 30, 34, 35, 60, 66, 83, 85, 117, 123, 130, 134, 137, 137, 143, 148, 152, 333, 337, 341, 414, 439, 447], "ζ = 1/4*": [27, 31, 36, 38, 57, 61, 71, 76, 84, 110, 119, 129, 131, 135, 141, 144, 150, 153, 335, 339, 344, 412, 442, 446], "ζ = 3/8*": [32, 36, 37, 39, 50, 54, 71, 80, 93, 112, 122, 126, 129, 133, 140, 146, 147, 154, 338, 342, 351, 415, 440, 449], "ζ = 1/2": [32, 33, 38, 39, 46, 47, 75, 76, 101, 114, 126, 128, 129, 136, 137, 138, 148, 154, 338, 345, 353, 418, 439, 451]}, "(0, 0, ζ)": {"ζ = 0": [0, 0, 0, 29, 29, 59, 66, 85, 85, 127, 127, 127, 132, 139, 141, 141, 143, 152, 335, 335, 348, 422, 438, 438], "ζ = 1/4*": [12, 12, 24, 31, 31, 58, 66, 84, 84, 127, 127, 127, 132, 138, 141, 141, 141, 152, 335, 335, 348, 421, 441, 441], "ζ = 1/2*": [22, 22, 35, 35, 42, 55, 69, 80, 80, 127, 127, 127, 131, 134, 140, 140, 142, 152, 335, 335, 349, 420, 446, 446], "ζ = 3/4*": [28, 28, 42, 42, 47, 52, 76, 76, 83, 118, 127, 127, 130, 133, 139, 139, 144, 152, 335, 335, 350, 418, 452, 452], "ζ = 1": [30, 30, 46, 46, 46, 50, 73, 73, 95, 107, 126, 126, 131, 132, 139, 139, 145, 151, 335, 335, 350, 418, 455, 455]}}, "density_of_states": {"bin_width_cm-1": 25, "percent_of_modes": [1, 17, 10, 8, 12, 21, 5, 0, 0, 0, 0, 0, 0, 12, 0, 0, 4, 7, 1]}, "mean_frequency_cm-1": 168, "mean_frequency_by_element_cm-1": {"Ag": 81, "Be": 417, "Si": 315, "Te": 112}, "debye_temperature_of_the_mean_frequency_K": 322, "widest_gap_cm-1": 177, "branch_groups": [{"branches": 18, "range_cm-1": [0, 156], "kinetic_energy_percent": {"Te": 64, "Ag": 33}}, {"branches": 3, "range_cm-1": [333, 353], "kinetic_energy_percent": {"Si": 85, "Te": 12}}, {"branches": 1, "range_cm-1": [407, 422], "kinetic_energy_percent": {"Be": 92}}, {"branches": 2, "range_cm-1": [438, 455], "kinetic_energy_percent": {"Be": 92}}], "zero_point_energy_meV_per_atom": 31.2, "vibrational_free_energy_meV_per_atom": {"50 K": 30, "100 K": 23, "200 K": -2, "298 K": -38, "600 K": -190, "1000 K": -450}, "vibrational_entropy_J_per_K_mol_atoms": {"50 K": 7.8, "100 K": 17.3, "200 K": 30.5, "298 K": 39.4, "600 K": 56.0, "1000 K": 68.6}, "isochoric_heat_capacity_J_per_K_mol_atoms": {"50 K": 10.7, "100 K": 16.5, "200 K": 21.3, "298 K": 23.0, "600 K": 24.4, "1000 K": 24.7}, "isochoric_specific_heat_at_298_K_J_per_g_K": 0.241, "mean_on_site_force_constant_N_per_m": {"Ag": 54, "Be": 95, "Si": 177, "Te": 126}, "rms_displacement_along_one_axis_at_298_K_Å": {"Ag": 0.161, "Be": 0.125, "Si": 0.105, "Te": 0.117}, "rms_displacement_along_one_axis_at_0_K_Å": {"Ag": 0.052, "Be": 0.073, "Si": 0.051, "Te": 0.041}, "rms_displacement_by_axis_at_298_K_Å": {"Ag": {"c": 0.165, "perpendicular to c": 0.159}, "Be": {"c": 0.125, "perpendicular to c": 0.125}, "Si": {"c": 0.105, "perpendicular to c": 0.106}, "Te": {"c": 0.124, "perpendicular to c": 0.113}}}, "structure": {"cell": {"a": 6.231, "c": 11.378}, "sites": [["Ag", "2a", 0, 0, 0], ["Ag", "2c", 0, 0.5, 0.25], ["Be", "2b", 0, 0, 0.5], ["Si", "2d", 0, 0.5, 0.75], ["Te", "8g", 0.2119, 0.2455, 0.6205]], "relaxed_in": "r²SCAN+rVV10", "starting_structure": "a calculated one from the Alexandria database"}, "ground_state": {"method": "r²SCAN+rVV10", "program": "dft", "energy_above_hull_meV_per_atom": 4, "magnetic_order": "none"}, "notes_on_the_results": {"notes": ["The zone's boundary is listed only where a wave doubles the cell. The softest mode there has 55% of its kinetic energy on Ag and 45% on Te, and moves the atoms mostly perpendicular to c. Ag moves furthest."]}, "run_times": {"this_property": ["r²SCAN+rVV10 single point (8 atoms, 128 k-points): 19 s on 4 vCPUs (Intel Xeon).", "r²SCAN+rVV10 single point, 58 runs: from 8 s (8 atoms, 128 k-points) to 21 s (16 atoms, 64 k-points) on 16 vCPUs, summing to 15 min.", "r²SCAN DFPT permittivity and Born charges with their ground state (8 atoms, 5×5×5 k-mesh, further k-points of its own for the field's response): 47 s on 16 vCPUs (AMD EPYC).", "phonopy, phonon spectrum and thermal properties from given force constants (8 atoms): 3 s on 4 vCPUs (AMD EPYC).", "phonopy, phonon density of states from given force constants (8 atoms): 2 s on 4 vCPUs (Intel Xeon).", "phonopy, phonon dispersion from given force constants (8 atoms): 2 s on 4 vCPUs (Intel Xeon).", "Together these used 4.2 vCPU-hours."]}}